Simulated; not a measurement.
{"material": "amorphous Ge₁₃Se₅₇S₃₀", "nominal_atomic_percent": {"Ge": 13.0, "S": 30.0, "Se": 57.0}, "how_its_cells_were_made": "A learned potential (a NEP) cooled 6 melts of about 100 atoms (starting temperature 1200 K) at 0.7 K/ps, under 0.3 GPa, and another, PET-MAD, annealed them. VASP, in r²SCAN+rVV10 without spin, then relaxed each glass's atoms and volume at 0 K. The melts were cooled under a load, which was chosen to bring six trial glasses near their measured densities. So fast a quench leaves more disorder than a real glass has, and the composition may really crystallise or unmix.", "cell": "Number 3 of 6. One cell's values scatter about the glass's.", "atoms_in_the_cell": {"Ge": 13, "S": 30, "Se": 57}, "structure": {"method": "A learned potential's quench, last relaxed in r²SCAN+rVV10 by our DFT code.", "cubic_cell_side_angstrom": 14.357, "positions_angstrom": {"Ge": [[14.29, 3.47, 11.0], [7.21, 13.29, 7.65], [1.51, 5.88, 11.99], [6.77, 10.96, 9.52], [10.78, 2.89, 4.09], [4.88, 4.58, 11.34], [9.32, 5.27, 6.06], [10.23, 0.61, 6.94], [12.47, 1.49, 9.82], [11.3, 8.7, 8.78], [13.73, 8.43, 10.98], [14.16, 10.51, 7.92], [0.12, 13.04, 6.32]], "S": [[9.63, 7.58, 6.14], [12.07, 3.37, 10.97], [13.97, 12.69, 8.46], [1.05, 4.96, 5.99], [12.18, 9.81, 11.89], [12.46, 9.37, 7.01], [6.3, 10.29, 12.83], [2.84, 11.96, 3.35], [0.48, 7.74, 12.75], [7.81, 4.78, 4.64], [4.69, 6.55, 1.77], [3.96, 1.82, 7.65], [11.39, 10.53, 10.13], [1.31, 4.3, 2.73], [8.19, 11.28, 7.83], [0.36, 7.67, 2.29], [2.65, 10.3, 2.25], [0.35, 1.51, 10.02], [12.61, 11.32, 1.87], [6.13, 8.48, 6.0], [0.05, 4.87, 4.19], [6.84, 14.05, 0.69], [7.91, 12.29, 0.84], [9.39, 1.42, 5.04], [4.46, 8.17, 0.48], [1.36, 0.43, 5.72], [9.96, 8.69, 14.24], [10.86, 2.54, 0.63], [11.36, 4.62, 5.37], [9.24, 8.18, 8.06]], "Se": [[5.17, 6.57, 5.34], [3.1, 7.44, 4.65], [0.19, 12.15, 11.99], [5.26, 4.78, 9.01], [11.47, 13.97, 10.88], [12.33, 6.88, 9.86], [12.06, 1.95, 7.54], [1.04, 9.42, 9.62], [12.75, 1.79, 3.32], [9.1, 4.5, 8.31], [12.66, 7.53, 1.32], [1.61, 7.07, 6.4], [8.61, 1.33, 12.65], [6.25, 11.71, 4.54], [11.44, 8.01, 3.21], [7.32, 5.94, 8.9], [2.2, 13.25, 11.43], [1.02, 10.84, 5.91], [5.66, 8.86, 9.55], [3.95, 2.68, 14.04], [8.17, 7.09, 2.73], [3.61, 12.78, 13.24], [4.82, 10.01, 1.61], [8.29, 8.97, 1.21], [12.86, 3.09, 1.34], [7.91, 11.23, 11.6], [1.65, 6.24, 1.42], [0.59, 4.07, 13.19], [12.48, 13.33, 5.02], [12.17, 10.27, 3.73], [11.37, 13.14, 1.65], [6.71, 5.72, 1.51], [6.88, 4.6, 12.66], [8.0, 3.03, 11.23], [4.09, 3.6, 4.58], [9.87, 12.65, 14.26], [4.08, 0.35, 2.9], [3.33, 14.3, 6.73], [12.96, 13.75, 12.67], [9.12, 8.0, 12.15], [1.08, 5.18, 9.79], [9.56, 3.58, 2.14], [4.31, 10.72, 12.04], [2.24, 0.98, 14.23], [7.01, 7.53, 12.54], [3.83, 2.49, 11.66], [5.41, 12.88, 9.15], [5.47, 2.81, 6.29], [5.04, 2.5, 2.73], [8.53, 0.66, 8.61], [6.58, 0.09, 12.91], [10.86, 12.7, 6.59], [1.91, 0.86, 2.17], [6.77, 13.82, 5.38], [4.01, 11.37, 5.19], [3.76, 6.46, 12.29], [4.7, 9.29, 7.43]]}}, "density": {"method": "The volume that VASP's r²SCAN+rVV10 gave after the learned potential's quench.", "known_error": "It was about 4% under the measured density in 32 chalcogenide glasses and films.", "g_per_cm3": 3.6}, "thermal_conductivity": {"method": "Calculated by the harmonic theory of Allen and Feldman, in r²SCAN+rVV10 without spin, by our plane-wave PAW DFT code. That relaxed the cell's atoms again at its volume, to 0.003 eV/Å, and found its force constants by perturbation theory, at 300 eV and Γ. They were interpolated to 4×4×4 wavevectors, with the long-ranged forces of the Born charges. A mode's diffusivity sums its couplings to the others by the heat flux, and we gave that sum's delta function a Gaussian's standard deviation of 0.44 meV, which is four spacings of the lower half of the modes. The modes have Bose–Einstein statistics, and the structure is frozen at every temperature. Anharmonicity, the long free paths of sound waves, any electrons' heat and a film's interfaces are left out.", "known_error": "It usually reads low, and it failed its check on changes. For about 35 chalcogenide glasses and films at room temperature, it gave a median of about 0.75 of the measured value, and 0.6 to 1.15 for eight in ten. Most bulk selenides read about 0.7, as did Ge₂Sb₂Te₅, the best-measured film, while one laboratory's films and two Te-rich glasses mostly read high. It followed the changes among bulk Ge–Ga–Se glasses, but among like tellurides it did worse than assuming none. Other temperatures are unchecked, and many such glasses soften or crystallise below 600 K.", "at_300_k_w_per_m_k": 0.135, "along_x_y_and_z_at_300_k_w_per_m_k": [0.144, 0.146, 0.115], "by_temperature_w_per_m_k": {"100 K": 0.124, "150 K": 0.13, "200 K": 0.133, "250 K": 0.134, "300 K": 0.135, "400 K": 0.135, "500 K": 0.136, "600 K": 0.136}}, "dielectric_response": {"method": "Perturbation theory in r²SCAN+rVV10 by our DFT code, on one shifted k-point, with the ions' part from the harmonic modes at Γ. One soft mode can dominate that part in a cell.", "known_error": "These weren't checked against measurements, and defect levels in a quenched cell's gap can inflate them. In 99 chalcogenide cells the electronic constant was a median 6% above that of a method in VASP, and the static one 9%. In this cell, the program warned that the k-points may be too few for this response.", "electronic_dielectric_constant": 6.57, "static_dielectric_constant": 10.1, "mean_born_charges_e": {"Ge": 2.5, "S": -0.71, "Se": -0.2}}, "run_times": ["r²SCAN+rVV10 relaxation, perturbation theory with a field and Allen–Feldman sums in our DFT code (100 atoms): 847 s on 16 vCPUs (AMD EPYC)."]}